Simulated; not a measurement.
{"material": "amorphous SiO₂/largely crystalline HfO₂ with an oxide layer of 75% Sr and 25% Lu", "family": "dipole layers between amorphous silica and largely crystalline hafnia", "design": {"dopant": "Sr", "codopant": "Lu", "share": 25}, "added_cations_1e14_per_cm2": {"Lu": 1.81, "Sr": 5.44}, "method": "Learned potentials made this structure. NEP89 quenched the two films, and PET-MAD relaxed them, and then, with every mass set to 25 u, melted the middle of the stack at 5000 K, held it at 3200 K for 4.5 ps, cooled it to 1400 K in 9 ps and then to 100 K, and relaxed it. r²SCAN at 500 eV (PAW, Γ point, dipole correction) then relaxed it for up to 12 steps, towards 0.12 eV/Å. Atoms tagged 0 stayed where the potentials put them, and those tagged 2 moved as one body. The undoped stacks' and crystalline oxides' values were calculated beforehand in the DFT code, with the same PAW files. A threshold shift is the vacuum step of a blank, which is the same stack with a layer of HfO₂, less this stack's.", "check_against_measurements": "This method missed its check: for six elements, differences between mean shifts were 0.32 V off, where 0.25 was allowed and predicting no change gives 0.44. That supports a large change's direction, and not its size. The other quantities are unchecked. No measured shift was compared for Lu. Measured with Sr alone, in other stacks: the most negative of five caps of unknown dose (Kirsch et al., Applied Physics Letters, 2008), whose shifts were 0.25 to 0.6 V in size (Sivasubramani et al., VLSI Symposium 2007).", "limits": "There is no silicon channel, gate metal or fixed charge, and the layer was put at the interface by hand. The potentials have no explicit long-range electrostatics. PET-MAD's energies favour large dipoles more than r²SCAN's do, so it probably exaggerates differences between layers. The slab's free faces can set its gap. The melt's height is fixed by an assumed volume for each oxide, which the added thickness mostly repeats.", "note": "This is one small glass. Its step scatters from glass to glass by 0.6 to 1.2 V, depending on the layer, so only the mean of many is a prediction. A state's shares are as the DFT code divides it among the atoms, and another division would give other shares.", "zero_of_the_shifts": "The blank only adds HfO₂ to HfO₂, which should shift nothing, yet its vacuum step lies 0.26 ± 0.05 V from that of the stack with no layer, for an unknown cause. So the zero of these shifts is unsure by about that much, and those from the blank were mostly more negative than the measured ones.", "threshold_shift_of_all_cells_V": {"mean": -1.041, "standard_error": 0.085, "cells": 128, "mean_from_the_stack_with_no_layer": -0.776}, "r2SCAN": {"vacuum_step_hafnia_less_silica_eV": 0.98, "slab_gap_eV": 3.426, "highest_filled_state_shares": {"Si": 0.0, "O": 0.94, "Hf": 0.04, "Sr": 0.0, "Lu": 0.01}, "lowest_empty_state_shares": {"Si": 0.24, "O": 0.72, "Hf": 0.01, "Sr": 0.03, "Lu": 0.0}, "threshold_shift_V": -2.46, "largest_force_left_eV_per_angstrom": 0.069, "dopants": {"Lu": {"effective_coordination_number": 5.06, "oxygen_bond_angstrom": 2.173, "share_of_its_oxygens_on_Si": 0.3, "share_of_its_oxygens_on_Hf": 0.8}, "Sr": {"effective_coordination_number": 5.23, "oxygen_bond_angstrom": 2.522, "share_of_its_oxygens_on_Si": 0.5, "share_of_its_oxygens_on_Hf": 0.67}}, "Si_O_Si_bridges": 41, "oxygens_on_one_Si": 14, "O_O_bonds": 0}, "structure_from_the_learned_potentials": {"cell_angstrom": [10.5, 10.5, 29.0], "elements": "Si O Si O O O O O O Si O O Si O O O Si O O O Si O O O Si O O O O O Si O Si Si Si Si Si Si O O O O O Si Si O O O Si O O Si O Si Si O O Si O Si O O O O Si O O O O O Si O O Hf O O O O O O O O Hf Hf O Hf O O Hf O O O O O O O O O Hf Hf Hf Hf Hf Hf Hf O Hf O O O O O Hf Hf Hf Hf O O O Hf O O O Hf O O O Hf O O O O O Hf Hf O O O O Hf O Hf O O Sr O O Sr O O Lu Lu Sr O Sr O O O Sr Sr O", "tags": "00101001100001000111111100000101000011100011011011010110011001000110111021122122111211212121211222121211122111121121221122221122221212211212122111111111111111111", "positions_angstrom": [[4.132, 8.754, 5.927], [2.688, 8.373, 5.225], [2.195, 0.033, 12.087], [7.721, 10.191, 6.288], [8.376, 2.313, 12.791], [3.812, 10.216, 6.535], [1.936, 1.716, 6.046], [4.375, 2.378, 10.308], [7.187, 8.676, 12.145], [5.612, 3.394, 6.639], [0.353, 2.418, 8.135], [10.269, 0.332, 6.641], [8.254, 7.881, 8.462], [9.336, 2.636, 10.324], [8.756, 3.938, 7.898], [3.432, 5.638, 8.345], [9.342, 2.672, 8.729], [2.179, 0.885, 10.683], [3.384, 9.406, 11.976], [2.095, 3.488, 9.964], [4.266, 8.518, 10.968], [5.339, 4.861, 10.554], [6.813, 2.817, 10.714], [1.506, 6.169, 9.996], [0.407, 1.832, 6.597], [3.043, 1.366, 8.315], [9.001, 9.326, 8.445], [4.945, 4.82, 6.216], [0.233, 7.231, 5.547], [0.555, 4.58, 11.908], [9.237, 6.753, 5.985], [3.277, 8.079, 9.738], [8.638, 3.799, 6.271], [2.546, 6.866, 8.97], [3.883, 5.871, 6.79], [1.753, 7.31, 6.072], [1.781, 4.757, 10.982], [2.083, 0.646, 14.872], [5.503, 9.426, 10.406], [9.83, 2.774, 5.77], [2.514, 5.866, 5.895], [5.71, 3.415, 8.243], [4.615, 2.414, 18.337], [5.497, 3.732, 17.951], [7.04, 8.724, 6.069], [5.272, 5.048, 13.356], [2.478, 1.07, 13.294], [8.46, 1.379, 8.251], [5.558, 3.407, 9.88], [3.314, 10.058, 15.175], [4.424, 7.41, 6.815], [8.067, 7.369, 11.72], [5.634, 8.903, 5.265], [4.708, 5.558, 11.908], [8.125, 2.011, 11.23], [9.16, 6.843, 7.608], [8.917, 5.226, 5.557], [2.859, 2.061, 9.794], [8.263, 7.488, 10.019], [3.354, 1.25, 6.746], [6.888, 8.104, 7.591], [2.663, 8.25, 20.098], [7.098, 3.296, 5.974], [4.581, 2.198, 6.235], [8.854, 0.055, 7.401], [5.87, 0.402, 12.609], [7.858, 0.418, 10.889], [1.863, 7.658, 7.692], [4.779, 7.18, 11.72], [3.138, 5.115, 11.827], [6.592, 10.048, 11.493], [8.114, 7.74, 5.322], [9.024, 1.515, 23.72], [7.241, 1.2, 17.16], [9.517, 4.097, 18.096], [6.216, 1.513, 23.771], [9.025, 5.017, 23.718], [7.775, 8.494, 20.022], [1.286, 3.264, 21.959], [3.781, 8.514, 23.722], [9.596, 7.638, 12.284], [7.92, 6.739, 17.955], [1.336, 8.001, 18.65], [10.32, 10.262, 23.347], [7.024, 3.122, 18.069], [9.292, 5.629, 16.595], [3.776, 1.52, 23.716], [8.068, 5.075, 20.172], [7.653, 1.515, 22.248], [8.26, 10.025, 17.928], [3.817, 6.763, 21.762], [9.098, 1.628, 16.495], [9.031, 8.516, 23.721], [2.524, 1.564, 20.144], [8.578, 9.617, 14.372], [3.773, 5.018, 23.722], [6.214, 5.013, 23.772], [3.81, 3.271, 21.762], [5.887, 5.856, 15.269], [5.07, 6.764, 23.347], [10.244, 8.552, 14.093], [2.404, 5.015, 22.246], [8.634, 3.199, 19.578], [3.941, 6.6, 19.571], [8.993, 6.88, 19.634], [6.536, 3.264, 21.958], [10.322, 6.764, 23.343], [1.473, 7.798, 14.903], [2.567, 5.153, 20.19], [10.307, 8.713, 19.736], [7.706, 1.39, 20.095], [9.062, 3.263, 21.764], [2.947, 8.228, 15.978], [3.15, 3.297, 19.52], [7.652, 5.015, 22.247], [6.787, 8.46, 17.921], [9.064, 10.263, 21.763], [0.966, 5.015, 23.769], [0.824, 9.703, 12.246], [9.187, 10.428, 19.666], [0.965, 1.513, 23.775], [6.222, 8.516, 23.773], [6.539, 10.263, 21.955], [5.065, 3.265, 23.345], [6.35, 7.64, 16.077], [0.109, 4.382, 15.717], [6.54, 6.766, 21.961], [5.072, 10.263, 23.346], [1.289, 10.265, 21.959], [3.815, 10.261, 21.764], [10.468, 6.574, 18.213], [9.065, 6.766, 21.761], [2.013, 9.366, 17.478], [2.408, 8.516, 22.248], [2.402, 1.515, 22.248], [10.07, 1.661, 19.153], [2.876, 6.833, 17.791], [1.292, 6.766, 21.953], [6.863, 1.339, 15.239], [10.316, 3.263, 23.348], [9.535, 7.027, 15.156], [7.657, 8.515, 22.249], [0.972, 8.513, 23.77], [4.968, 4.827, 19.048], [2.547, 4.729, 15.897], [7.527, 5.998, 12.22], [0.564, 10.479, 14.792], [6.011, 9.595, 14.657], [1.988, 1.976, 15.749], [2.064, 3.65, 17.979], [9.07, 1.07, 14.514], [0.384, 2.646, 17.205], [3.97, 10.374, 19.157], [5.835, 10.202, 17.274], [5.771, 2.569, 13.49], [5.215, 8.034, 19.015], [7.703, 5.009, 15.457], [5.168, 4.352, 16.459], [0.258, 8.492, 10.366], [9.353, 4.95, 13.415], [4.028, 6.719, 15.227]]}, "structure_after_r2SCAN": {"cell_angstrom": [10.5, 10.5, 29.0], "elements": "Si O Si O O O O O O Si O O Si O O O Si O O O Si O O O Si O O O O O Si O Si Si Si Si Si Si O O O O O Si Si O O O Si O O Si O Si Si O O Si O Si O O O O Si O O O O O Si O O Hf O O O O O O O O Hf Hf O Hf O O Hf O O O O O O O O O Hf Hf Hf Hf Hf Hf Hf O Hf O O O O O Hf Hf Hf Hf O O O Hf O O O Hf O O O Hf O O O O O Hf Hf O O O O Hf O Hf O O Sr O O Sr O O Lu Lu Sr O Sr O O O Sr Sr O", "tags": "00101001100001000111111100000101000011100011011011010110011001000110111021122122111211212121211222121211122111121121221122221122221212211212122111111111111111111", "positions_angstrom": [[4.132, 8.754, 5.927], [2.688, 8.373, 5.225], [2.148, 0.051, 12.044], [7.721, 10.191, 6.288], [8.324, 2.36, 12.76], [3.812, 10.216, 6.535], [1.936, 1.716, 6.046], [4.355, 2.405, 10.3], [7.125, 8.718, 12.065], [5.612, 3.394, 6.639], [0.353, 2.418, 8.135], [10.269, 0.332, 6.641], [8.254, 7.881, 8.462], [9.328, 2.648, 10.317], [8.756, 3.938, 7.898], [3.432, 5.638, 8.345], [9.342, 2.672, 8.729], [2.143, 0.9, 10.637], [3.374, 9.455, 11.946], [2.076, 3.504, 9.913], [4.248, 8.572, 10.932], [5.307, 4.906, 10.482], [6.805, 2.866, 10.676], [1.456, 6.163, 9.93], [0.407, 1.832, 6.597], [3.043, 1.366, 8.315], [9.001, 9.326, 8.445], [4.945, 4.82, 6.216], [0.233, 7.231, 5.547], [0.517, 4.587, 11.852], [9.237, 6.753, 5.985], [3.248, 8.098, 9.721], [8.638, 3.799, 6.271], [2.546, 6.866, 8.97], [3.883, 5.871, 6.79], [1.753, 7.31, 6.072], [1.741, 4.772, 10.927], [1.974, 0.667, 14.808], [5.464, 9.487, 10.336], [9.83, 2.774, 5.77], [2.514, 5.866, 5.895], [5.71, 3.415, 8.243], [4.494, 2.45, 18.176], [5.341, 3.792, 17.799], [7.04, 8.724, 6.069], [5.189, 5.068, 13.266], [2.38, 1.108, 13.236], [8.46, 1.379, 8.251], [5.533, 3.433, 9.87], [3.205, 10.084, 15.089], [4.424, 7.41, 6.815], [7.994, 7.394, 11.69], [5.634, 8.903, 5.265], [4.67, 5.607, 11.832], [8.094, 2.04, 11.206], [9.16, 6.843, 7.608], [8.917, 5.226, 5.557], [2.844, 2.078, 9.784], [8.227, 7.473, 9.996], [3.354, 1.25, 6.746], [6.888, 8.104, 7.591], [2.445, 8.292, 19.903], [7.098, 3.296, 5.974], [4.581, 2.198, 6.235], [8.854, 0.055, 7.401], [5.835, 0.498, 12.516], [7.836, 0.457, 10.832], [1.863, 7.658, 7.692], [4.767, 7.227, 11.656], [3.098, 5.188, 11.723], [6.554, 10.106, 11.432], [8.114, 7.74, 5.322], [8.785, 1.551, 23.525], [7.062, 1.23, 17.116], [9.411, 4.148, 18.002], [5.976, 1.549, 23.575], [8.786, 5.053, 23.522], [7.564, 8.507, 19.828], [1.046, 3.3, 21.763], [3.541, 8.55, 23.526], [9.522, 7.656, 12.228], [7.718, 6.731, 17.783], [1.124, 8.05, 18.455], [10.08, 10.298, 23.152], [6.877, 3.227, 17.9], [9.125, 5.617, 16.482], [3.536, 1.556, 23.521], [7.842, 5.108, 19.988], [7.413, 1.551, 22.052], [8.098, 10.033, 17.766], [3.577, 6.799, 21.566], [8.938, 1.666, 16.468], [8.792, 8.552, 23.525], [2.322, 1.61, 19.933], [8.465, 9.653, 14.286], [3.533, 5.054, 23.526], [5.975, 5.049, 23.576], [3.571, 3.307, 21.566], [5.76, 5.916, 15.157], [4.83, 6.8, 23.152], [10.122, 8.574, 14.038], [2.165, 5.051, 22.05], [8.446, 3.249, 19.425], [3.72, 6.637, 19.415], [8.791, 6.9, 19.457], [6.296, 3.3, 21.762], [10.083, 6.8, 23.147], [1.382, 7.799, 14.727], [2.363, 5.183, 19.996], [10.108, 8.743, 19.563], [7.486, 1.416, 19.84], [8.822, 3.299, 21.568], [2.816, 8.231, 15.852], [3.006, 3.334, 19.354], [7.413, 5.051, 22.051], [6.614, 8.488, 17.794], [8.825, 10.299, 21.568], [0.726, 5.051, 23.573], [0.794, 9.698, 12.166], [9.024, 10.464, 19.503], [0.726, 1.549, 23.579], [5.982, 8.552, 23.577], [6.299, 10.299, 21.76], [4.826, 3.301, 23.15], [6.21, 7.708, 15.919], [-0.068, 4.36, 15.58], [6.301, 6.802, 21.765], [4.833, 10.299, 23.15], [1.049, 10.301, 21.763], [3.576, 10.297, 21.569], [10.266, 6.619, 18.032], [8.826, 6.802, 21.565], [1.796, 9.409, 17.282], [2.168, 8.552, 22.052], [2.162, 1.551, 22.052], [9.921, 1.689, 19.063], [2.67, 6.878, 17.598], [1.052, 6.802, 21.758], [6.741, 1.362, 15.182], [10.076, 3.299, 23.152], [9.428, 7.041, 15.07], [7.418, 8.551, 22.053], [0.733, 8.549, 23.575], [4.788, 4.885, 18.881], [2.364, 4.79, 15.744], [7.43, 6.028, 12.168], [0.459, 10.502, 14.708], [5.851, 9.679, 14.577], [1.856, 1.992, 15.678], [1.938, 3.724, 17.809], [8.972, 1.1, 14.499], [0.253, 2.662, 17.141], [3.768, 10.399, 19.003], [5.657, 10.239, 17.175], [5.79, 2.668, 13.495], [5.002, 8.046, 18.821], [7.553, 5.016, 15.285], [5.012, 4.394, 16.303], [0.236, 8.452, 10.35], [9.277, 4.938, 13.345], [3.896, 6.744, 15.067]]}, "run_times": ["melt and quench of 2 cells with the learned potential PET-MAD, 64 runs (161 atoms): 2,335 to 5,266 s each on 4 vCPUs (AMD EPYC, Intel Xeon).", "r²SCAN relaxation, 128 runs (161 atoms): 110 to 1,275 s each on 16 vCPUs (AMD EPYC, Intel Xeon).", "HSE06 single point, 4 runs (161 atoms): 382 to 676 s each on 16 vCPUs (AMD EPYC)."]}